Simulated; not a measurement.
{"formula": "HgVO3", "space_group": "P-1", "property": "lattice thermal conductivity", "of": {"temperature_K": 600}, "method": {"name": "the phonons' Boltzmann equation with three-phonon, four-phonon and isotope scattering, and wave-like tunnelling between branches, on forces from r²SCAN+rVV10", "program": "The DFT code, phono3py 4.13 and FourPhonon 1.3, with our own scripts for the force constants", "known_error": "Our test against measurement left out runs that failed such a check."}, "notes": ["The crystal is taken as perfectly ordered, and any mixing of its elements on one kind of site, as in a solid solution, would usually lower the conductivity, and greatly if their masses differ widely.", "An element's sites are numbered in the order in which the structure lists them.", "Wavevectors q are in the reciprocal axes of the conventional cell.", "The values leave out spin–orbit coupling.", "The remaining notes are on the crystal's structure and ground state.", "In our tests on thirteen oxides of pentavalent V, the gap in r²SCAN was from 13% narrower than the measured one to 30% wider, and more often wider."], "caution": "Some of these results are doubtful; see the notes after them.", "values": {"conductivity_W_per_m_K": null}, "structure": {"cell": {"a": 3.565, "b": 4.663, "c": 8.658, "alpha": 92.25, "beta": 102.72, "gamma": 89.64}, "sites": [["Hg", "2i", 0.1402, 0.1843, 0.423], ["V", "2i", 0.327, 0.6233, 0.1355], ["O", "2i", 0.2003, 0.4814, 0.909], ["O", "2i", 0.3351, 0.9671, 0.1506], ["O", "2i", 0.4146, 0.5169, 0.3284]], "relaxed_in": "r²SCAN+rVV10", "starting_structure": "a calculated one from the Materials Project"}, "ground_state": {"method": "r²SCAN+rVV10", "program": "dft", "energy_above_hull_meV_per_atom": 0, "magnetic_order": "none"}, "notes_on_the_results": {"notes": ["The conductivity isn't settled, since much of the heat would pass by tunnelling between modes, which this method overestimates in a crystal of weakly bound layers, chains or molecules.", "The solution itself came to 1.29 W/(m K), as a mean over directions. That and the figures below may be far off, and count as no values. The force constants were fitted to the forces in 142 randomly displaced supercells, with Born charges found by perturbation theory with r²SCAN.", "By direction, the solution came to 2.01 W/(m K) along a, 0.89 along b and 1.11 along c, and its principal values are 0.76, 1.04 and 2.07. The lowest lies 34° from the normal to a and c. The lowest isn't settled, since much of it is tunnelling between modes, which this method overestimates across weakly bound layers or chains.", "The heat capacity is 2.71 MJ/(m³ K). In displacements as large as classical thermal motion's, the cubic forces are 22% of the harmonic ones. The strongest bonds set that figure, which says little of a loosely held atom. Over all the modes, most of which carry little heat, the phonons' widths are on average 7.6% of their frequencies, and would be 4.8% without four-phonon scattering. Four-phonon collisions make 28% of the scattering of those that carry the heat.", "Half of the heat is carried by phonons below 120 cm⁻¹, and nine tenths below 659, in a spectrum that reaches 1026 and whose widest gap runs from 856 to 965. Half is carried by free paths of over 1.3 nm, in modes that hold 7.0% of the heat capacity. Half is carried by phonons that are faster than 2.0 km/s, and half by those that live longer than 0.50 ps. These medians follow whichever modes still carry the heat, so more scattering can raise them.", "By frequency, in steps of 100 cm⁻¹ from zero, the shares of the heat are 47, 13, 7, 12, 3, 4, 5 and 5%, with 4% above 800. By branch, counted from the lowest at each wavevector, the first 6 carry 10, 13, 12, 3, 2 and 3%, and the other 24 together 56%.", "These are the 8 modes with the largest shares of the heat on this mesh of 825 wavevectors, each with its number of equivalent wavevectors, its frequency, speed and lifetime, and their joint share: branch 3 at q = (0, 0, 1/5), ×2, 29 cm⁻¹, 3.5 km/s, 12 ps, 2.6%; branch 3 at q = (1/15, 0, −1/15), ×2, 25 cm⁻¹, 3.2 km/s, 10 ps, 1.4%; branch 2 at q = (0, 1/11, 0), ×2, 15 cm⁻¹, 2.2 km/s, 19 ps, 1.3%; branch 3 at q = (0, 1/11, 0), ×2, 17 cm⁻¹, 2.7 km/s, 13 ps, 1.3%; branch 2 at q = (0, 0, 1/5), ×2, 17 cm⁻¹, 2.1 km/s, 14 ps, 1.1%; branch 2 at q = (1/15, 0, −1/15), ×2, 14 cm⁻¹, 2.2 km/s, 16 ps, 1.0%; branch 1 at q = (1/15, 0, −1/15), ×2, 10 cm⁻¹, 2.0 km/s, 16 ps, 0.8%; branch 3 at q = (0, 1/11, −1/5), ×2, 36 cm⁻¹, 2.9 km/s, 6.2 ps, 0.7%. The modes nearest Γ also stand for the longer waves that the mesh misses, so their shares, and those of the lowest frequencies, depend on the mesh. The four-phonon rates are sampled at random, so the lifetime and share of a mode that is scattered mostly that way can be far off.", "It would be 36% higher without four-phonon scattering, the same with one isotope of each element, and 1% lower by relaxation times, which treat every collision as resisting the flow. Tunnelling between modes gives 31% of it, or 0.40 W/(m K), which is left out of the shares of the heat above. Our own correction for the longest sound waves, which phono3py's mesh samples poorly, gives 5% of the conductivity. In grains of 100 nm, whose walls scatter every phonon, it is 1.23 W/(m K), or 95% as much. That includes 0.40 W/(m K) of tunnelling, which was calculated again with the walls' scattering added to the modes' widths. Of the heat in those grains, tunnelling aside, half is carried below 148 cm⁻¹ and nine tenths below 667, and the lowest three branches carry 32%. Tunnelling isn't calculated again for the mean values without four-phonon scattering and with one isotope of each element, but is held at 0.40 W/(m K).", "By the fitted force constants, the lowest optical mode at Γ is 46 cm⁻¹, with 36% of its kinetic energy on V, 33% on Hg and 32% on O (12% on O2 and 11% on O1); and the lowest mode of the waves that double the cell, at q = (0, 0, 1/2), is 22 cm⁻¹, moving the atoms mostly along a, with 48% of its kinetic energy on V and 46% on O (16% on O3 and 15% on O2). Under 40 cm⁻¹ the fit can be off by tens of cm⁻¹, and can hide a weak instability. A mode can be low because its atoms are heavy, so these shares needn't show which atom is held most loosely.", "At 600 K its phonons are strongly damped. Heat then also shifts their frequencies, which is left out, and can change the value by a third or more.", "A separate calculation of its harmonic spectrum, by frozen waves, found no imaginary mode at its own wavevectors.", "The remaining notes are on the crystal's structure and ground state.", "Learned potentials relaxed some other structures of this formula and put them higher, and DFT didn't calculate them, so one may still be lower."]}, "run_times": {"this_property": ["Drawing of randomly displaced supercells: 2 s on 4 vCPUs (Intel Xeon).", "r²SCAN+rVV10 single point, 74 runs: from 6 s (50 atoms, 6 k-points) to 20 s (50 atoms, 2×2×2 k-mesh) on 16 vCPUs (AMD EPYC), summing to 16 min.", "r²SCAN+rVV10 single point, 72 runs: from 14 s (30 atoms, 8 k-points) to 30 s (40 atoms, 8 k-points) on 4 vCPUs (AMD EPYC), summing to 25 min.", "r²SCAN DFPT permittivity and Born charges with their ground state (10 atoms, 120 k-points, further k-points of its own for the field's response): 16 s on 16 vCPUs (AMD EPYC).", "phono3py and FourPhonon, phonon Boltzmann transport with three-phonon scattering and randomly sampled four-phonon processes, after a fit of force constants to given forces (10 atoms, 825 three-phonon q-points): 8.8 min on 16 vCPUs (AMD EPYC).", "Together these used 8.4 vCPU-hours."]}}